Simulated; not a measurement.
{"formula": "GeSe2", "space_group": "Fdd2", "property": "point defect", "of": {"defect": "interstitial Ge"}, "method": {"name": "r²SCAN+rVV10 supercell at one k-point, searched from several starting structures in PBEsol, corrected for its size, and set against HSE06's band edges", "program": "VASP 6.6.1, with our DFT code for the band edges and the permittivity, and pydefect 0.10.1 for the correction", "known_error": "This sort of defect wasn't checked systematically, but donors' levels deeper than 0.1 eV were 0.4 eV from measured ones on average, and anion vacancies' 0.6 eV; formation energies were 0.5 eV off for Schottky and Frenkel pairs, nearly all in halides, and a like calculation of neutral oxygen vacancies was 0.8 eV off."}, "notes": ["Charges from +4 to −2 were calculated, in a supercell of 54 atoms whose images lie 12.4 Å apart. There, at one mean-value k-point, away from Γ, VASP relaxed 29 defect structures with PBEsol, and then, with r²SCAN+rVV10, the best at each charge that the defect held. A relaxation stops, often at its first step in the second functional, once it is predicted to gain under 4 meV more in the first or 8 meV in the second, and that gain is counted. One that runs out of steps may have up to 50 meV left. The size correction (after Kumagai and Oba) uses a static permittivity of 6.5 to 9.6 by axis.", "The remaining notes are on the crystal's structure and ground state.", "The gap in r²SCAN+rVV10 is typically 20 to 30% too narrow, by our tests."], "caution": "Some of these results are doubtful; see the notes after them.", "values": {"stable_charges": null, "transition_levels": null, "formation_energy_with_fermi_level_at_valence_band_top_eV": null, "formation_energy_with_fermi_level_in_mid_gap_eV": null}, "structure": {"cell": {"a": 12.382, "b": 23.671, "c": 7.163}, "sites": [["Ge", "8a", 0, 0, 0], ["Ge", "16b", 0.1235, 0.1383, -0.0163], ["Se", "16b", 0.0484, 0.0746, 0.2051], ["Se", "16b", 0.0579, 0.1288, 0.6748], ["Se", "16b", 0.0866, 0.2306, 0.0891]], "relaxed_in": "r²SCAN+rVV10", "starting_structure": "a calculated one from the Materials Project"}, "ground_state": {"method": "r²SCAN+rVV10", "program": "our DFT code", "energy_above_hull_meV_per_atom": 11, "magnetic_order": "none"}, "notes_on_the_results": {"notes": ["The band edges are HSE06's, by our DFT code, 2.5 eV apart. Aligned by the mean electrostatic potential, HSE06's valence-band top lies 0.34 eV below r²SCAN+rVV10's, and its conduction-band bottom 0.31 eV above r²SCAN+rVV10's, whose gap is 1.83 eV with the supercell's settings. Unless it is said below, a deep level stays put while those edges move, so its depth changes by that edge's shift.", "The defect's levels aren't settled, since at a charge of +4, +2, +1, 0 and −2 the whole cell rearranged. Started from the same rearrangement, the perfect supercell gains nothing that matters in PBEsol, so the rearrangement is the defect's own, and reaches too far for this cell.", "The study goes on without counting those runs of the defect, so none of the numbers below is settled. That leaves no calculated state at a charge of +4, +1 and −2, though one there may be stable. It may lie far lower, so any formation energy below may be far too high, and any charge beyond those that were calculated is a guess. As the Fermi level rises through the gap, the defect's charge goes from +2 to 0, then −1. (+2/0) isn't settled: at a charge of +1, a state that holds its electron may be missing. Whatever that state's energy, the charges +2 and 0 cross 1.46 eV above the valence-band top and 1.02 eV below the conduction-band bottom. The charge of 0 may not be stable at all, since the state at a charge of +1 may lie lower. (0/−1) lies 1.74 eV above the valence-band top and 0.74 eV below the conduction-band bottom.", "At a charge of +2, it has 4 Se at 2.64 to 3.08 Å. At a charge of 0, it has 1 Se at 2.17 Å and 2 Ge at 2.41 to 2.46 Å, and one Se atom has moved 2.1 Å away from it. At a charge of −1, with one unpaired electron and 50% of the atoms' spin on one Se, it has 1 Se at 2.29 Å and 2 Ge at 2.45 to 2.50 Å, and one Se atom has moved 2.0 Å away from it.", "Formation energy, not settled: 1.42 eV with the Fermi level in mid-gap (−1.06 eV at the valence-band top and 1.11 eV at the conduction-band bottom), under the conditions of growth that favour the defect most, with a chemical potential, counted from the element at 0 K, of −0.10 eV for Ge, in equilibrium with solid GeSe from Alexandria. Under the conditions that favour it least, it costs 0.68 eV more. Where the energy is below zero, the defect would form until it had moved the Fermi level.", "At a charge of −1 the defect can capture a hole from the valence-band top, which frees 1.74 eV. Its luminescence isn't settled, since its levels aren't, so these numbers are only for information. The atoms then move, by 11.6 amu^½ Å in mass-weighted distance, and give 0.41 eV to phonons, so the emission peaks at 1.32 eV. Of that relaxation, 0.06 eV is the correction for the cell's size, mostly for the ions' polarisation beyond it. The motion and its forces are only those within the cell. By the forces that set off that motion, the phonons' mean energy is 15 meV, and so the Huang–Rhys factor is 28. That makes the band 0.18 eV wide at half its height in the cold, and 0.35 eV at 300 K. The two states' parabolas cross 1.1 eV up, which is the classical barrier to capture without light. Any error in HSE06's gap passes into these energies.", "At a charge of +4, +2, +1, 0, −1 and −2 at least one starting structure didn't settle, or rearranged the whole cell, and is left out. Not every starting structure settled in the search for a distortion that traps an electron at a charge of +2, so a lower state at a charge of +1 may have been missed.", "These further numbers aren't settled. States at a charge of +4, +2, +1, 0 and −2 aren't counted, since the whole cell rearranged. If they are counted, then by r²SCAN+rVV10's own states, at +4, +2, +1, 0, −1 and −2, (+2/0) lies 1.13 eV above the valence-band top, the metastable (+2/+1) lies 1.08 eV below the conduction-band bottom, (0/−2) lies 0.18 eV below the conduction-band bottom, the uncounted state at a charge of +4 misses being stable by 1.40 eV and the uncounted state at a charge of +1 misses being stable by 0.27 eV. The formation energy in mid-gap is then 1.07 eV, under the conditions of growth that favour the defect most. At a charge of +1 the search for a trapped electron found one that is bound by 1.27 eV, but without the electron that structure relaxes in PBEsol to 0.28 eV below the counted one at +2. The distortion that traps the electron costs 0.72 eV, so that its light would peak at 0.49 eV.", "Each charge's spin was chosen in PBEsol, at a k-point that splits degenerate levels, so a higher one may be the true one. Only its likeliest places were calculated, so a lower one may have been missed. At a charge of 0 and −1 it has pushed one Se so far that it may have taken that atom's site, and left that atom as the interstitial. The two may then cost less apart. Only the nearest neighbours are listed, so longer bonds may be left out.", "The remaining notes are on the crystal's structure and ground state.", "The crystal lies 11 meV per atom above another structure of this formula, one from the Materials Project in space group I-42d."]}, "run_times": {"this_property": ["Our DFT code, r²SCAN single point, 2 runs (18 atoms): 23 s (21 k-points) and 60 s (81 k-points) on 4 vCPUs (Intel Xeon 6975P-C).", "Our DFT code, r²SCAN single point with band energies, 5 runs (18 atoms): from 23 s (21 k-points, bands at 10 k-points) to 1.7 min (63 k-points, bands at 4 k-points) on 4 vCPUs, summing to 4.9 min.", "Our DFT code, HSE06 single point with band energies (18 atoms, 21 k-points, bands at 3 k-points): 3.7 min on 16 vCPUs (AMD EPYC).", "Our DFT code, r²SCAN DFPT Γ-point phonons, permittivity and Born charges with their ground state (18 atoms, 32 k-points, further k-points of its own for the field's response): 9.2 min on 4 vCPUs (AMD EPYC).", "pydefect, finite-size charge corrections, 39 runs: 2 to 5 s each on 4 vCPUs, summing to 90 s.", "Its runs, timed or not, include those on the perfect crystal, and any on an element, but not those behind its hull of competing phases."]}}